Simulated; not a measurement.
{"property": "capture of carriers at a defect's level", "host": "α-Al₂O₃", "formula": "Al2O3", "space_group": "R-3c", "defect": "As on a site of Al", "symbol": "As_Al", "level": "(0/-1)", "series": ["Capture at the levels of As_Al in α-Al₂O₃", "Capture at the (0/-1) level of As_Al in α-Al₂O₃, alone and with a neighbouring defect", "Capture at the (0/-1) level of defects on a site of Al in α-Al₂O₃", "Capture at the (0/-1) level of As on a cation's site, in several hosts"], "method": "Every value is calculated by DFT, and not measured, in our plane-wave PAW DFT code. Each is under its method's name: the screened hybrid HSE06; DD-r²SCAN, which is r²SCAN with a share of 1/ε∞ = 0.322 of unscreened exact exchange; the middle-range hybrid HISS; or plain r²SCAN, whose gap is too narrow. The cell has 190 sites, on r²SCAN's lattice, with one mean-value k-point and smooth cutoffs centred on 510 eV (HSE06 and HISS) and 540 eV (DD-r²SCAN and r²SCAN). Each charge's start came from a search of many sites, shapes and spins in r²SCAN and HSE06. HSE06 relaxed those starts. To find two states that a downhill path joins, one charge's structure is then given the other charge and relaxed. Each method relaxed both states at those spins, and followed each along the line through the minima, with closed shells kept unpolarised. Lower electronic states were searched for at both minima's structures, and not at the other points. The points take a looser SCF tolerance than the default, which moved a test's energy by under 0.2 meV. Where the carrier leaves its orbital on the defect, the difference of the two curves is extended as a straight line. Levels have Kumagai and Oba's correction (Phys. Rev. B 89, 195205), and count from that method's own band edges. The ions beyond the cell are added, as a second vibration that a point charge displaces, to the relaxation energies, Huang–Rhys factors, light, barriers and cross-sections. Cross-sections follow Alkauskas, Yan and Van de Walle (Phys. Rev. B 90, 075202), on each method's anharmonic curves. All take HSE06's electron–phonon coupling with the bands within 26 meV of the edge, uncorrected for the cell's charge, and a point charge's Sommerfeld factor at HSE06's harmonic mean mass. That analysis is by our own code. There is no spin–orbit coupling, dispersion term, vibrational entropy or narrowing of the gap by vibrations.", "lab_check": {"result": "This kind missed most of the marks that were set before it was compared with measurements. Only its levels passed. The figures are HSE06's, mostly for Si, Ge and GaN, and no gate oxide or silicon nitride was checked.", "levels": "Passed in HSE06 and DD-r²SCAN, and missed in the other two. 55 of 57 were found, and missed by 0.13 eV on average (10% of the gap), and by up to 0.67. DD-r²SCAN's missed by 0.13, HISS's by 0.18 and r²SCAN's by 0.28. Differences within a host missed by 0.14 eV, which is 90% of their mean size, though those over 0.2 eV had the right sign in 93% of pairs. The only three in oxides (Ga₂O₃ and ZnO) were all about 0.4 eV too shallow (34 to 71% of their depth). HSE06's gaps of GaN and AlN are 8% too narrow, and the other hybrids' 5 to 16% too wide. Oxides' gaps may be further off.", "relaxation_energies": "Missed. 20 were too large by 0.17 eV on average (53% of the measured mean), as an offset and not a factor, and the other hybrids' were larger still. In GaN about 0.07 eV of that comes from how the measured ones are defined. Changes within a host were good to 28%, and those over 0.1 eV had the right sign in 96% of pairs. Ten phonon energies were 37% too low, largely as they leave out the ions beyond the cell.", "light": "Missed. All 16 energies were too low, by 0.45 eV on average (17%; DD-r²SCAN's missed by 12% and HISS's by 11%) and by up to 1.3 in ZnO, though changes over 0.2 eV within a host all had the right sign. Ten widths in GaN were within 11% on average, but their order was unreliable.", "cross_sections": "Missed badly. 30 of 44 got a value. The 16 that release under three times their relaxation energy were off by a median factor of 10, and by up to 10⁵. The other 14 were off by a median factor of about 6,000, and by up to 10¹⁰ or more, nearly all too low, as were all 7 at attractive centres.", "barriers": "Missed. The cross-sections' own had a value for only 11, which missed by 0.02 eV on average, or as much as their size. Of the 16 classical barriers on the curves, 8 were under 0.1 eV, and the rest were 0.12 to 2.3 eV. So a high barrier or a small cross-section here doesn't show that the real capture is slow."}, "known_error": "A random sample, of 69 levels of 25 defects, was repeated in HSE06 in a cell about twice as large, at one k-point. In gaps over 2 eV the levels moved by 0.3% of the gap on average, the relaxation energies by 1.5% of their mean and the barriers by 5% of theirs. In narrower gaps those were 1.3%, 7% and 27%, the last mostly in a few cases. Cross-sections typically moved under twofold, but at worst by over 10⁵ (in Ge). By the later, fuller set of those repeats, about one in nine distances between the minima, and one in seven Huang–Rhys factors, moved by 10% or more. Searching 26 crossings in all coordinates changed their barriers by about 20% of their mean, and lowered 5 by over 0.1 eV. In a small cell, VASP's HSE06 repeated 172 sums of the two relaxation energies to 0.3% of their mean in the wider gaps, and to 0.5% in the narrower. In one more it ended in another electronic state, and was 55% higher. A barrier that rests on an extended curve is rough. Searching 47 defects again, with three times the random moves, found a state that was over 0.1 eV lower at 5 of their 154 stable charges (3%), all in oxides.", "definitions": "Q is the mass-weighted distance along the straight line from the higher charge's minimum (x = 0) to the lower's (x = 1). A charge's relaxation energy is its energy at the other's structure above its own minimum. Its phonon energy is from the cell's curvature along Q about that minimum, and its Huang–Rhys factor counts the phonons in its relaxation. A barrier on the curves is the least classical energy at which the two states meet, with the carrier at its band's edge. Tunnelling or a crossing off the line can make a real activation energy far lower, and a repulsive centre's field adds to it. Marcus's is (released − λ)²/4λ, for the mean relaxation energy λ, where the two are within twofold. A capture is inverted if it releases more than the final charge's relaxation energy. Light's energies are vertical ones, between the level and that band's edge. They're given where they lie in the gap and both charges keep the carrier on the defect, and don't show that it glows. A width is at half height, for a Gaussian. It takes one vibration along the line for all those in the cell, and so is narrower than they would give wherever soft and stiff ones both take part. A cross-section is for direct capture by many phonons alone, into one final structure, and is the coefficient over √(3kT/m), with the density-of-states mass. It leaves out capture through excited or hydrogen-like states, other vibrations, Auger capture and light, so a real one can be far larger. The carrier is taken to be in its band, though many oxides trap holes by themselves. A host's atom between the sites, with an empty site beside it, has sometimes just swung aside by about 1 Å, with its bonds whole. A small v is a vacancy.", "notes_with_values_in_HSE06_unless_they_name_another_method": ["Some of these results are doubtful; see the notes after them."], "band_gap_eV": {"HSE06": 8.11, "DD-r²SCAN": 10.15, "HISS": 9.45, "r²SCAN": 7.15}, "level_above_valence_band_eV": {"HSE06": 6.05, "DD-r²SCAN": 6.9, "HISS": 6.57, "r²SCAN": 5.23}, "distance_between_the_minima_u½Å": {"HSE06": 4.9, "DD-r²SCAN": 5.22, "HISS": 5.13, "r²SCAN": 4.7}, "longest_move_of_an_atom_Å": {"HSE06": 0.53, "DD-r²SCAN": 0.56, "HISS": 0.55, "r²SCAN": 0.51}, "part_of_each_relaxation_energy_from_ions_beyond_the_cell_eV": 0.39, "states": [{"charge": 0, "net_spin_μB": 0, "structure_in_HSE06": "One As lies on a 6-fold site of Al, with 6 O at 2.03 to 2.12 Å.", "relaxation_energy_eV": {"HSE06": 2.07, "DD-r²SCAN": 2.16, "HISS": 2.18, "r²SCAN": 1.96}, "phonon_energy_meV": {"HSE06": 29, "DD-r²SCAN": 28, "HISS": 29, "r²SCAN": 29}, "Huang_Rhys_factor": {"HSE06": 62.0, "DD-r²SCAN": 66.0, "HISS": 66.0, "r²SCAN": 58.0}}, {"charge": -1, "net_spin_μB": 1, "structure_in_HSE06": "One As lies 0.62 Å from a 6-fold site of Al, with 3 O at 1.98 Å.", "relaxation_energy_eV": {"HSE06": 2.52, "DD-r²SCAN": 2.92, "HISS": 2.86, "r²SCAN": 2.36}, "phonon_energy_meV": {"HSE06": 26, "DD-r²SCAN": 26, "HISS": 26, "r²SCAN": 26}, "Huang_Rhys_factor": {"HSE06": 87.0, "DD-r²SCAN": 100.0, "HISS": 98.0, "r²SCAN": 79.0}}], "electron_capture": {"reaction": "As_Al(0) + e⁻ → As_Al(-1)", "centre": "neutral", "energy_released_eV": {"HSE06": 2.06, "DD-r²SCAN": 3.25, "HISS": 2.88, "r²SCAN": 1.92}, "barrier_rests_on_an_extended_curve_in": "DD-r²SCAN", "barrier_on_the_curves_eV": {"HSE06": 0.02, "DD-r²SCAN": 0.01, "HISS": 0.0, "r²SCAN": 0.02}, "Marcus's_barrier_eV": {"HSE06": 0.01, "DD-r²SCAN": 0.05, "HISS": 0.01, "r²SCAN": 0.01}, "emitted_light_eV": {"DD-r²SCAN": 0.34}, "absorbed_light_that_frees_the_carrier_eV": {"HSE06": 4.13, "DD-r²SCAN": 5.41, "HISS": 5.06, "r²SCAN": 3.89}, "doubts_on_the_cross_section": "With the coupling at As_Al(0) instead, HSE06 gives 1e-16 cm².", "direct_multiphonon_cross_section_at_300_K_cm²": {"HSE06": 4e-15, "DD-r²SCAN": 7.4e-15, "HISS": 9e-15, "r²SCAN": 3.8e-15}, "its_range_among_the_hybrids_in_decades": 0.4, "in_HSE06": {"coupling_eV_per_u½Å": 0.021, "coupling_taken_at": "As_Al(-1)", "Sommerfeld_factor_at_300_K": 1.0, "coefficient_at_300_K_cm³_per_s": 7.6e-08, "cross_section_cm²": {"150 K": 5.3e-15, "450 K": 3.3e-15}, "its_activation_energy_near_300_K_eV": -0.01}}, "hole_capture": {"reaction": "As_Al(-1) + h⁺ → As_Al(0)", "centre": "attractive", "energy_released_eV": {"HSE06": 6.05, "DD-r²SCAN": 6.9, "HISS": 6.57, "r²SCAN": 5.23}, "barrier_on_the_curves_eV": {"HSE06": "not found, as the level stops moving", "DD-r²SCAN": "not found, as the level stops moving", "HISS": "not found, as the level stops moving", "r²SCAN": "not found, as the level stops moving"}, "Marcus's_barrier_eV": {"HSE06": 1.54, "DD-r²SCAN": 1.87, "HISS": 1.62, "r²SCAN": 1.08}, "emitted_light_eV": {"HSE06": 3.99, "DD-r²SCAN": 4.74, "HISS": 4.38, "r²SCAN": 3.26}, "its_width_at_0_K_eV": {"HSE06": 0.61, "DD-r²SCAN": 0.61, "HISS": 0.61, "r²SCAN": 0.61}, "absorbed_light_that_frees_the_carrier_eV": {"DD-r²SCAN": 9.81, "HISS": 9.43}, "no_cross_section": "The curves give none."}, "agreement_between_methods": {"the_level_lies": {"in the gap's upper half": "HSE06, DD-r²SCAN, HISS and r²SCAN"}, "the_electron's_capture_is": {"not inverted": "HSE06 and r²SCAN", "inverted": "DD-r²SCAN and HISS"}, "the_hole's_capture_is": {"inverted": "HSE06, DD-r²SCAN, HISS and r²SCAN"}, "range_of_λ_among_the_hybrids_as_percent_of_its_mean": 10}, "atoms_in_HSE06": {"orbital_that_takes_the_carrier": "By Löwdin's projections at x = 0.4 and one k-point, which can make like atoms differ, it has 65% on As1 (mostly p), and 1% on the half of the atoms that is furthest from the defect.", "bonds_and_near_distances_that_change_most_Å_from_0_to_-1": ["O4–As1 2.116 → 2.595", "O5–As1 2.116 → 2.595", "O6–As1 2.116 → 2.595", "O4–Al1 1.983 → 1.886", "Al1–O5 1.983 → 1.887", "O6–Al1 1.983 → 1.887"], "columns": "atom | place at x = 0, in Å from the defect's middle | move to x = 1, in Å | moments at x = 0 and 1, in μB | Bader charges likewise", "nearest_atoms": ["As1 | 0.00 0.00 0.00 | 0.00 0.00 0.53 | 0.00 0.59 | 1.86 1.28", "O1 | 0.83 1.68 0.79 | 0.05 0.07 -0.02 | 0.00 0.03 | -1.60 -1.61", "O2 | 1.04 -1.56 0.79 | 0.04 -0.08 -0.02 | 0.00 0.03 | -1.60 -1.61", "O3 | -1.87 -0.12 0.79 | -0.09 0.01 -0.02 | 0.00 0.03 | -1.60 -1.61", "O4 | -0.72 1.33 -1.48 | -0.03 0.05 -0.06 | 0.00 0.04 | -1.61 -1.69", "O5 | 1.51 -0.04 -1.48 | 0.06 0.00 -0.06 | 0.00 0.04 | -1.61 -1.69", "O6 | -0.79 -1.29 -1.48 | -0.03 -0.05 -0.06 | 0.00 0.04 | -1.61 -1.69", "Al1 | 0.00 0.00 -2.75 | 0.00 0.00 0.18 | 0.00 0.01 | 2.59 2.59"]}, "curves_in_HSE06": {"columns": "x | Q in u½Å | the cell's energy in eV above its own minimum, of As_Al(0) | of As_Al(-1). Brackets mark a point that the curve leaves out, as one charge's electrons are changing their state there or before it, and a dash one that wasn't obtained.", "points": ["-0.89 | -4.34 | 2.643 | –", "-0.68 | -3.35 | 1.437 | –", "-0.47 | -2.32 | 0.631 | –", "-0.26 | -1.25 | 0.169 | (2.726)", "0.00 | 0.00 | 0.000 | 2.125", "0.20 | 0.98 | 0.089 | 1.351", "0.40 | 1.96 | 0.332 | 0.743", "0.60 | 2.94 | 0.698 | 0.321", "0.80 | 3.92 | 1.156 | 0.078", "1.00 | 4.90 | 1.674 | 0.000", "1.27 | 6.20 | 2.406 | 0.128", "1.58 | 7.74 | 3.294 | 0.597", "1.89 | 9.25 | 4.259 | 1.422", "2.19 | 10.71 | (5.444) | 2.620"]}, "host_crystal": {"primitive_cell_Å": ["-4.7596 0.0000 0.0000", "2.3798 -4.1219 0.0000", "-2.3798 1.3740 4.3321"], "supercell_matrix": [[-2, -3, -1], [0, 2, -1], [3, 0, -1]], "nearest_image_Å": 12.7, "means_over_directions_in_r²SCAN": {"optical_permittivity": 3.1, "static_permittivity": 10.1, "mean_longitudinal_optical_phonon_meV": 108}, "masses_of_one_band_and_valley_in_HSE06": {"electron": {"density_of_states": 0.38, "harmonic_mean": 0.38}, "hole": {"density_of_states": 2.1, "harmonic_mean": 0.9}}}, "notes_on_the_results": {"notes_with_values_in_HSE06_unless_they_name_another_method": ["In HSE06, DD-r²SCAN, HISS and r²SCAN the level stops moving along the line before it reaches the valence band. An excited state, which an extended curve may follow, or other motions could still take it there, so this doesn't show that holes are captured slowly."]}, "run_times": ["HSE06 relaxation and search for lower electronic states in our DFT code, 3 runs (190 atoms): 16 to 19 s each on one H100.", "HSE06 in our DFT code: both charges' relaxations, the points of both curves, and the searches for lower electronic states (190 atoms): 141 s on one H100.", "HSE06 relaxation of the perfect supercell, and band edges in the primitive cell, in our DFT code (190 atoms): 22 s on one H200.", "HSE06 electron–phonon couplings with the band edges in our DFT code (190 atoms): 115 s on one H100.", "DD-r²SCAN in our DFT code: both charges' relaxations, the points of both curves, and the searches for lower electronic states (190 atoms): 180 s on one H100.", "DD-r²SCAN relaxation of the perfect supercell, and band edges in the primitive cell, in our DFT code (190 atoms): 14 s on one H200.", "HISS in our DFT code: both charges' relaxations, the points of both curves, and the searches for lower electronic states (190 atoms): 178 s on one H100.", "HISS relaxation of the perfect supercell, and band edges in the primitive cell, in our DFT code (190 atoms): 28 s on one H200.", "r²SCAN in our DFT code: both charges' relaxations, the points of both curves, and the searches for lower electronic states (190 atoms): 585 s on 32 vCPUs (AMD EPYC 9755).", "r²SCAN relaxation of the perfect supercell, and band edges in the primitive cell, in our DFT code (190 atoms): 12 s on 32 vCPUs (AMD EPYC)."]}